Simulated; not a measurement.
{"formula": "HfZrNi4Al2", "space_group": "P-6m2", "property": "plasma frequency and Fermi velocity", "method": {"name": "r²SCAN", "program": "The DFT code and BoltzTraP2 26.3.1", "known_error": "In our tests on 28 metals, its plasma frequencies missed the measured ones by 13% in the median and were mostly too high, most of all in the magnets Fe and FeSn, at 1.7 and 2.6 times the measured."}, "notes": ["BoltzTraP2 interpolated the bands from 150 irreducible k-points. The sums over the Fermi surface are at 300 K, without spin–orbit coupling. The plasma frequency is Drude's, unscreened. All electrons are taken to have one mean free path λ, which isn't calculated. Correlations that make electrons heavier are left out."], "structure": {"cell": {"a": 4.057, "c": 8.046}, "sites": [["Hf", "1a", 0, 0, 0], ["Zr", "1d", "1/3", "2/3", 0.5], ["Ni", "2g", 0, 0, 0.332], ["Ni", "2h", "1/3", "2/3", 0.1645], ["Al", "2i", "2/3", "1/3", 0.2478]], "relaxed_in": "r²SCAN", "starting_structure": "a calculated one from the Open Quantum Materials Database"}, "values": {"plasma_frequency_eV": 4.38, "rms_fermi_velocity_1e5_m_per_s": 3.91, "resistivity_times_mean_free_path_1e-16_ohm_m2": 10.8, "lowest_plasma_frequency_eV": 3.74, "highest_plasma_frequency_eV": 4.66, "resistivity_times_mean_free_path_along_best_axis_1e-16_ohm_m2": 9.52, "resistivity_times_mean_free_path_along_worst_axis_1e-16_ohm_m2": 14.7}, "ground_state": {"method": "r²SCAN", "program": "dft", "energy_above_hull_meV_per_atom": 0, "magnetic_order": "none"}, "notes_on_the_results": {"notes": ["The plasma frequency is 4.66 eV in the ab plane and 3.74 along c, with a root mean square of 4.38.", "The resistivity times λ is 9.52 × 10⁻¹⁶ Ω m² in the ab plane and 14.7 along c, with a harmonic mean of 10.8."]}, "run_times": {"this_property": ["r²SCAN single point with band energies, 2 runs (8 atoms, 500 k-points): 21 s (bands at 76 k-points) and 28 s (bands at 150 k-points) on 4 vCPUs (AMD EPYC).", "r²SCAN single point with band energies (8 atoms, 500 k-points, bands at 320 k-points): 12 s on 16 vCPUs (AMD EPYC).", "BoltzTraP2, band interpolation and Boltzmann transport, 2 runs (8 atoms, 5 bands): 5 s (76 irreducible k-points) and 6 s (150 irreducible k-points) on 4 vCPUs (AMD EPYC).", "Together these used 7.2 vCPU-minutes."]}}